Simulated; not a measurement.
{"material": "amorphous SiO₂/largely crystalline HfO₂ with an oxide layer of 75% Sm and 25% Ti", "family": "dipole layers between amorphous silica and largely crystalline hafnia", "design": {"dopant": "Ti", "codopant": "Sm", "share": 75}, "added_cations_1e14_per_cm2": {"Sm": 5.44, "Ti": 1.81}, "method": "Learned potentials made this structure. NEP89 quenched the two films, and PET-MAD relaxed them, and then, with every mass set to 25 u, melted the middle of the stack at 5000 K, held it at 3200 K for 4.5 ps, cooled it to 1400 K in 9 ps and then to 100 K, and relaxed it. r²SCAN in our DFT code at 500 eV (PAW, Γ point, dipole correction) then relaxed it for up to 12 steps, towards 0.12 eV/Å. Atoms tagged 0 stayed where the potentials put them, and those tagged 2 moved as one body. The undoped stacks' and crystalline oxides' values were calculated beforehand in our DFT code, with the same PAW files. A threshold shift is the vacuum step of a blank, which is the same stack with a layer of HfO₂, less this stack's. The learned potential is poor for open 4f shells, so it melted Y in place of Sm, and only the DFT relaxation tells the two apart. There Sm is trivalent, with its 4f electrons held in the core, so their levels are left out of the gap.", "check_against_measurements": "This method missed its check: for six elements, differences between mean shifts were 0.32 V off, where 0.25 was allowed and predicting no change gives 0.44. That supports a large change's direction, and not its size. The other quantities are unchecked. No measured shift was compared for Sm. Measured with Ti alone, in other stacks: about +0.25 V for 1 nm of its oxide (Maeng et al., Applied Physics Letters 96, 082905, 2010).", "limits": "There is no silicon channel, gate metal or fixed charge, and the layer was put at the interface by hand. The potentials have no explicit long-range electrostatics. PET-MAD's energies favour large dipoles more than r²SCAN's do, so it probably exaggerates differences between layers. The slab's free faces can set its gap. The melt's height is fixed by an assumed volume for each oxide, which the added thickness mostly repeats.", "note": "This is one small glass. Its step scatters from glass to glass by 0.6 to 1.2 V, depending on the layer, so only the mean of many is a prediction. A state's shares are as our DFT code divides it among the atoms, and another division would give other shares.", "caution": "Some of these results are doubtful; see the notes after them.", "zero_of_the_shifts": "The blank only adds HfO₂ to HfO₂, which should shift nothing, yet its vacuum step lies 0.26 ± 0.05 V from that of the stack with no layer, for an unknown cause. So the zero of these shifts is unsure by about that much, and those from the blank were mostly more negative than the measured ones.", "threshold_shift_of_all_cells_V": {"mean": -0.375, "standard_error": 0.073, "cells": 128, "mean_from_the_stack_with_no_layer": -0.11}, "r2SCAN": {"vacuum_step_hafnia_less_silica_eV": -0.34, "slab_gap_eV": 3.214, "highest_filled_state_shares": {"O": 0.94, "Si": 0.01, "Hf": 0.04, "Sm": 0.02, "Ti": 0.0}, "lowest_empty_state_shares": {"O": 0.21, "Si": 0.0, "Hf": 0.04, "Sm": 0.01, "Ti": 0.75}, "threshold_shift_V": -0.114, "largest_force_left_eV_per_angstrom": 0.08, "dopants": {"Sm": {"effective_coordination_number": 5.5, "oxygen_bond_angstrom": 2.327, "share_of_its_oxygens_on_Si": 0.32, "share_of_its_oxygens_on_Hf": 0.75}, "Ti": {"effective_coordination_number": 4.84, "oxygen_bond_angstrom": 1.897, "share_of_its_oxygens_on_Si": 0.0, "share_of_its_oxygens_on_Hf": 0.89}}, "Si_O_Si_bridges": 41, "oxygens_on_one_Si": 14, "O_O_bonds": 0}, "structure_from_the_learned_potentials": {"cell_angstrom": [10.5, 10.5, 29.0], "elements": "O O Si Si Si O O O Si O O Si O O Si O Si O Si Si O O O O O Si O Si O O O O Si O Si Si O O Si O O O O Si O O O O O O Si O O Si O O O O O O Si O Si O Si Si O O O Si Si O O O O O O O Hf O O Hf O Hf O Hf Hf O Hf O Hf Hf O O Hf O O O Hf O O O O O O Hf O O Hf O O Hf O O Hf O Hf O Hf O Hf Hf Hf O Hf O Hf O O O Hf O O O O O O O O O Hf O O Hf O O O O O O Sm O Ti Sm Sm O O Sm Ti O O Sm O O Sm", "tags": "111000111001100110111010000111100000001000100111101011110011111010111000221111211121221112211211222122211221112111112111122122111212121122111112111111111111111111111", "positions_angstrom": [[5.03, 8.681, 10.298], [8.959, 10.376, 11.063], [1.256, 5.638, 11.402], [5.177, 0.056, 6.896], [10.236, 8.836, 7.282], [8.065, 0.122, 8.596], [2.503, 4.93, 12.083], [0.351, 0.953, 9.825], [4.238, 2.304, 11.17], [1.141, 4.42, 7.676], [4.697, 5.555, 5.716], [8.301, 4.042, 15.064], [5.748, 1.043, 18.218], [2.021, 5.082, 5.311], [1.091, 3.98, 6.11], [6.98, 3.076, 15.0], [5.039, 7.325, 11.173], [6.965, 6.523, 6.859], [9.496, 10.488, 9.554], [4.717, 4.644, 9.439], [1.327, 6.075, 9.795], [5.476, 10.496, 8.459], [8.142, 6.792, 9.33], [4.266, 1.364, 6.497], [8.49, 2.088, 6.867], [3.159, 6.142, 5.842], [2.283, 10.496, 5.526], [4.63, 10.166, 9.863], [10.444, 4.656, 11.614], [3.605, 0.478, 14.25], [4.514, 2.778, 12.697], [9.384, 10.019, 6.486], [2.674, 8.983, 6.04], [4.204, 9.258, 6.617], [2.622, 1.268, 6.51], [8.585, 3.684, 6.523], [8.774, 4.814, 7.703], [2.877, 6.382, 7.429], [1.988, 0.931, 9.66], [6.706, 0.15, 6.29], [2.934, 7.616, 5.158], [1.292, 8.655, 6.871], [9.671, 8.742, 13.609], [8.154, 0.487, 7.017], [1.854, 2.555, 5.931], [8.935, 7.062, 12.049], [3.17, 4.468, 9.116], [9.146, 0.492, 15.739], [4.243, 6.56, 15.053], [9.471, 7.399, 7.09], [2.91, 1.497, 15.25], [7.084, 4.106, 5.932], [7.917, 4.821, 11.07], [9.155, 0.883, 12.388], [5.108, 3.318, 10.252], [4.113, 7.224, 12.44], [10.009, 3.853, 5.676], [5.543, 4.683, 8.079], [6.675, 7.279, 11.58], [0.976, 7.082, 12.152], [7.944, 6.425, 10.897], [5.008, 0.827, 10.993], [10.207, 7.277, 13.134], [2.164, 1.002, 8.069], [9.005, 4.054, 12.054], [2.068, 5.464, 8.492], [0.01, 0.711, 13.212], [2.981, 10.135, 9.902], [1.692, 8.57, 15.09], [8.352, 6.4, 7.722], [6.032, 5.204, 6.606], [10.206, 9.215, 8.863], [9.339, 3.228, 22.198], [1.833, 10.089, 21.579], [2.139, 3.046, 17.998], [5.107, 9.215, 19.183], [5.664, 9.44, 13.3], [2.167, 7.205, 17.858], [3.276, 8.489, 22.028], [10.14, 6.476, 17.998], [7.568, 4.437, 20.146], [8.962, 8.407, 18.248], [9.917, 8.572, 23.842], [5.755, 3.572, 20.666], [1.864, 1.494, 23.504], [3.044, 1.452, 21.841], [7.485, 8.661, 13.16], [4.991, 5.584, 20.893], [0.106, 10.106, 14.954], [4.093, 3.271, 21.994], [8.65, 1.31, 21.993], [0.542, 10.457, 19.916], [0.069, 8.448, 19.707], [6.774, 4.645, 22.738], [5.908, 10.367, 20.887], [7.146, 7.604, 14.655], [9.73, 6.922, 21.957], [7.176, 7.635, 23.769], [5.901, 6.509, 22.817], [8.065, 5.202, 16.202], [9.844, 10.064, 21.702], [1.468, 3.444, 21.704], [1.944, 8.54, 23.658], [6.896, 1.835, 21.075], [7.53, 8.962, 20.074], [0.59, 6.815, 23.418], [1.687, 6.704, 21.719], [9.986, 1.715, 20.286], [6.092, 7.364, 19.78], [2.283, 4.987, 19.826], [1.856, 4.92, 23.727], [3.562, 1.567, 18.597], [1.683, 5.151, 16.269], [9.628, 10.365, 18.488], [0.991, 3.327, 16.24], [7.85, 0.309, 13.188], [8.683, 5.132, 21.959], [7.475, 3.22, 17.821], [0.838, 3.358, 19.711], [2.523, 10.184, 18.496], [1.065, 6.732, 19.647], [2.987, 5.065, 22.018], [0.476, 3.277, 23.398], [6.223, 0.796, 15.774], [8.346, 8.432, 22.364], [9.859, 1.312, 23.686], [0.791, 7.085, 16.149], [10.097, 5.032, 20.112], [4.395, 9.026, 16.6], [7.343, 10.225, 22.362], [5.866, 2.724, 16.764], [9.88, 5.103, 23.739], [4.992, 4.446, 16.304], [5.36, 8.28, 21.58], [7.39, 6.775, 21.365], [2.914, 7.991, 20.093], [3.905, 6.656, 23.079], [4.271, 10.413, 22.266], [4.987, 6.023, 10.221], [7.574, 6.686, 18.461], [8.611, 4.892, 18.43], [2.006, 1.614, 20.036], [4.77, 3.44, 18.825], [0.651, 10.162, 23.292], [8.566, 4.529, 13.535], [3.9, 1.713, 16.555], [10.15, 3.396, 17.992], [4.861, 6.811, 18.208], [10.44, 6.384, 14.446], [2.56, 3.058, 14.818], [5.816, 1.077, 13.622], [4.524, 1.353, 20.348], [5.85, 10.074, 17.098], [6.168, 6.568, 16.255], [3.825, 8.546, 14.27], [9.996, 8.573, 16.499], [8.895, 2.441, 11.911], [8.844, 1.549, 17.448], [3.486, 8.585, 18.335], [2.703, 2.072, 10.602], [1.411, 1.117, 15.828], [3.49, 5.115, 17.813], [9.656, 3.223, 15.487], [7.27, 9.021, 17.249], [3.707, 4.801, 13.813]]}, "structure_after_r2SCAN": {"cell_angstrom": [10.5, 10.5, 29.0], "elements": "O O Si Si Si O O O Si O O Si O O Si O Si O Si Si O O O O O Si O Si O O O O Si O Si Si O O Si O O O O Si O O O O O O Si O O Si O O O O O O Si O Si O Si Si O O O Si Si O O O O O O O Hf O O Hf O Hf O Hf Hf O Hf O Hf Hf O O Hf O O O Hf O O O O O O Hf O O Hf O O Hf O O Hf O Hf O Hf O Hf Hf Hf O Hf O Hf O O O Hf O O O O O O O O O Hf O O Hf O O O O O O Sm O Ti Sm Sm O O Sm Ti O O Sm O O Sm", "tags": "111000111001100110111010000111100000001000100111101011110011111010111000221111211121221112211211222122211221112111112111122122111212121122111112111111111111111111111", "positions_angstrom": [[4.963, 8.631, 10.249], [8.964, 10.293, 11.04], [1.198, 5.58, 11.336], [5.177, 0.056, 6.896], [10.236, 8.836, 7.282], [8.065, 0.122, 8.596], [2.43, 4.825, 11.96], [0.319, 0.957, 9.797], [4.198, 2.271, 11.122], [1.141, 4.42, 7.676], [4.697, 5.555, 5.716], [8.222, 3.896, 14.945], [5.731, 0.89, 18.166], [2.021, 5.082, 5.311], [1.091, 3.98, 6.11], [6.901, 2.935, 14.908], [5.008, 7.269, 11.118], [6.965, 6.523, 6.859], [9.484, 10.476, 9.541], [4.692, 4.598, 9.413], [1.293, 6.084, 9.754], [5.476, 10.496, 8.459], [8.125, 6.8, 9.298], [4.266, 1.364, 6.497], [8.49, 2.088, 6.867], [3.159, 6.142, 5.842], [2.283, 10.496, 5.526], [4.589, 10.131, 9.838], [10.364, 4.621, 11.52], [3.511, 0.374, 14.133], [4.462, 2.75, 12.635], [9.384, 10.019, 6.486], [2.674, 8.983, 6.04], [4.204, 9.258, 6.617], [2.622, 1.268, 6.51], [8.585, 3.684, 6.523], [8.774, 4.814, 7.703], [2.877, 6.382, 7.429], [1.955, 0.907, 9.649], [6.706, 0.15, 6.29], [2.934, 7.616, 5.158], [1.292, 8.655, 6.871], [9.631, 8.66, 13.494], [8.154, 0.487, 7.017], [1.854, 2.555, 5.931], [8.896, 6.978, 11.958], [3.147, 4.435, 9.092], [9.054, 0.295, 15.602], [4.079, 6.477, 15.128], [9.471, 7.399, 7.09], [2.813, 1.346, 15.17], [7.084, 4.106, 5.932], [7.85, 4.75, 10.961], [9.154, 0.823, 12.345], [5.084, 3.258, 10.194], [4.102, 7.076, 12.388], [10.009, 3.853, 5.676], [5.543, 4.683, 8.079], [6.644, 7.234, 11.485], [0.943, 7.018, 12.105], [7.896, 6.357, 10.831], [4.965, 0.792, 10.96], [10.145, 7.187, 13.046], [2.164, 1.002, 8.069], [8.94, 3.982, 11.95], [2.068, 5.464, 8.492], [0.013, 0.639, 13.157], [2.939, 10.101, 9.882], [1.566, 8.415, 15.0], [8.352, 6.4, 7.722], [6.032, 5.204, 6.606], [10.206, 9.215, 8.863], [9.239, 3.047, 22.074], [1.734, 9.908, 21.455], [2.009, 2.856, 17.875], [5.007, 9.081, 19.072], [5.639, 9.371, 13.112], [2.048, 7.063, 17.727], [3.176, 8.308, 21.903], [10.047, 6.298, 17.89], [7.474, 4.241, 20.042], [8.881, 8.206, 18.154], [9.818, 8.391, 23.718], [5.655, 3.393, 20.541], [1.764, 1.313, 23.38], [2.945, 1.271, 21.717], [7.46, 8.616, 13.027], [4.896, 5.404, 20.762], [0.053, 9.959, 14.864], [3.993, 3.09, 21.87], [8.551, 1.128, 21.869], [0.444, 10.266, 19.796], [-0.02, 8.256, 19.611], [6.675, 4.464, 22.614], [5.809, 10.205, 20.773], [7.088, 7.525, 14.48], [9.63, 6.741, 21.832], [7.077, 7.454, 23.645], [5.801, 6.328, 22.693], [8.046, 5.061, 16.079], [9.744, 9.882, 21.578], [1.369, 3.263, 21.58], [1.845, 8.359, 23.534], [6.787, 1.661, 20.965], [7.43, 8.793, 19.954], [0.491, 6.634, 23.293], [1.588, 6.523, 21.595], [9.879, 1.528, 20.152], [5.986, 7.205, 19.678], [2.168, 4.807, 19.695], [1.757, 4.738, 23.603], [3.441, 1.402, 18.492], [1.515, 4.968, 16.089], [9.519, 10.147, 18.397], [0.846, 3.132, 16.135], [7.853, 0.251, 13.132], [8.584, 4.951, 21.834], [7.318, 3.172, 17.705], [0.724, 3.173, 19.59], [2.402, 10.011, 18.396], [0.968, 6.542, 19.54], [2.888, 4.884, 21.894], [0.376, 3.096, 23.274], [6.225, 0.667, 15.771], [8.247, 8.251, 22.24], [9.76, 1.131, 23.562], [0.666, 6.924, 16.042], [9.995, 4.855, 20.001], [4.283, 8.947, 16.523], [7.244, 10.044, 22.238], [5.75, 2.591, 16.686], [9.78, 4.922, 23.615], [4.875, 4.246, 16.068], [5.261, 8.099, 21.456], [7.29, 6.6, 21.243], [2.826, 7.806, 19.972], [3.806, 6.474, 22.955], [4.172, 10.232, 22.141], [4.96, 5.984, 10.16], [7.477, 6.504, 18.379], [8.52, 4.725, 18.331], [1.902, 1.446, 19.921], [4.67, 3.254, 18.667], [0.552, 9.981, 23.168], [8.438, 4.423, 13.419], [3.828, 1.517, 16.463], [10.016, 3.217, 17.868], [4.753, 6.714, 18.113], [10.313, 6.258, 14.333], [2.448, 2.886, 14.747], [5.795, 1.05, 13.556], [4.417, 1.19, 20.227], [5.765, 9.914, 17.058], [6.161, 6.493, 16.169], [3.742, 8.466, 14.173], [9.877, 8.403, 16.402], [8.884, 2.365, 11.813], [8.602, 1.32, 17.35], [3.378, 8.417, 18.224], [2.667, 2.047, 10.575], [1.332, 0.941, 15.765], [3.367, 4.986, 17.607], [9.55, 3.03, 15.32], [7.153, 8.791, 17.139], [3.616, 4.7, 13.804]]}, "notes_on_the_results": {"known_limit": "Where our DFT code holds a lanthanide's 4f shell in the core, it uses pslibrary's PAW files with an added f projector. That projector was set by agreement with VASP, so a repeat in VASP isn't wholly independent. "}, "run_times": ["melt and quench of 2 cells with the learned potential PET-MAD, 64 runs (165 atoms): 2,816 to 5,030 s each on 4 vCPUs (AMD EPYC, Intel Xeon).", "r²SCAN relaxation in our DFT code, 128 runs (165 atoms): 167 to 1,316 s each on 16 vCPUs (AMD EPYC, Intel Xeon).", "HSE06 single point in our DFT code, 4 runs (165 atoms): 504 to 948 s each on 16 vCPUs (AMD EPYC, Intel Xeon)."]}